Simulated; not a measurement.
{"formula": "Li(NH3)2Br", "space_group": "C2/c", "property": "band gap", "method": {"name": "HSE06, without phonons or spin–orbit coupling, but for the values that name the coupling", "program": "dft", "known_error": "In our tests on crystals of molecules or rare-gas atoms, HSE06's gap was 2 to 4.6 eV narrower than our G₀W₀'s and 3.8 narrower than one measured band gap, though 0.3 above one edge of absorption."}, "notes": ["HSE06's band edges were sought on its k-mesh, at points where the ground state's bands lie at or near their edges, and where its own levels pointed to a narrower gap. So a place that symmetry doesn't fix is usually taken from those bands, and is only rough.", "Coordinates of k are in the reciprocal axes of the conventional cell."], "caution": "The crystal's structure or ground state is in some doubt; see the notes after the results.", "structure": {"cell": {"a": 6.554, "b": 13.413, "c": 6.443, "beta": 125.9}, "sites": [["Li", "4e", 0, 0.0877, 0.25], ["N", "8f", 0.3295, 0.1593, 0.3883], ["H", "8f", 0.143, 0.2659, 0.5837], ["H", "8f", 0.0061, 0.3727, 0.4664], ["H", "8f", 0.3194, 0.1464, 0.2265], ["Br", "4e", 0, 0.9038, 0.25]], "relaxed_in": "r²SCAN+rVV10", "starting_structure": "a calculated one from the Alexandria database"}, "values": {"band_gap_eV": 5.47, "gap_type": "indirect", "valence_top_at": "near k = (0.28, 0, 0.2)", "conduction_bottom_at": "Γ", "least_direct_gap_eV": 5.58, "least_direct_gap_at": "Γ", "band_gap_with_spin_orbit_eV": 5.4}, "ground_state": {"method": "r²SCAN+rVV10", "program": "dft", "energy_above_hull_meV_per_atom": 6, "band_gap_eV": 4.67, "magnetic_order": "none"}, "notes_on_the_results": {"notes": ["The gap with spin–orbit coupling is HSE06's, less the 0.07 eV that the coupling takes from the gap in r²SCAN on this structure.", "The remaining notes are on the crystal's structure and ground state.", "The crystal's relaxation moved far from the starting structure."]}, "run_times": {"this_property": ["HSE06 single point with band energies (20 atoms, 24 k-points, bands at 3 k-points): 14 s on 16 vCPUs (Intel Xeon).", "r²SCAN single point (20 atoms, 48 k-points): 8 s on 4 vCPUs (Intel Xeon).", "r²SCAN single point (20 atoms, 180 k-points): 7 s on 16 vCPUs (Intel Xeon).", "r²SCAN single point with band energies (20 atoms, 48 k-points, bands at 112 k-points): 18 s on 16 vCPUs (Intel Xeon).", "r²SCAN single point with band energies (20 atoms, 48 k-points, bands at 15 k-points): 11 s on 4 vCPUs (Intel Xeon).", "r²SCAN+SOC single point with band energies (20 atoms, 48 k-points, with a search for the band edges over many further k-points): 12 s on 16 vCPUs (Intel Xeon).", "Together these used 15 vCPU-minutes.", "Of these, the runs added for a study of the band edges with spin–orbit coupling (methods run: r²SCAN, r²SCAN+SOC) used 11 vCPU-minutes.", "A calculation may also rest on runs that weren't added for it."]}}